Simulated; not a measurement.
{"formula": "Zr8Sb", "space_group": "I4/mmm", "property": "relaxed structure and formation energy", "method": {"name": "r²SCAN", "program": "dft", "known_error": "On alloys and other crystals with few anions or none in our tests, it missed measured formation enthalpies by 0.05 eV per atom and volumes by 1.5% on average. Its competing phases and elements may have used any of our builds. Put on one zero, their energies agreed within 0.13 meV per atom in nine of ten, but about one magnetic run in fifty ended in another state."}, "notes": ["A learned potential took the relaxation's first steps, and DFT finished it. No distortion of lower symmetry was looked for, except any that an order of spins or orbitals brings, so the crystal may be unstable against one.", "The values with spin–orbit coupling rest on a further run, with no atom moved. All the others leave it out.", "The hull is built from a list of measured and predicted phases of these elements, in the same method. Most of those were relaxed by a learned potential and then loosely by DFT, which in a few left the potential's cell as it was.", "In our tests the cohesive energies of 22 transition metals missed by 0.4 eV per atom on average, and a compound carries its elements' errors in proportion.", "The states at the Fermi level are averaged over about 0.1 eV.", "A label such as Zr1 counts that element's sites, in the structure's order.", "The formation energy is relative to ω-Zr (lower in r²SCAN than its usual form) and rhombohedral Sb.", "Our list of phases has no other structure of this formula, so none was compared."], "structure": {"cell": {"a": 9.746, "c": 4.329}, "sites": [["Zr", "8h", 0.3342, 0.3342, 0], ["Zr", "8i", 0.3315, 0, 0], ["Sb", "2a", 0, 0, 0]], "relaxed_in": "r²SCAN", "before_relaxation": {"source": "a calculated one from the Alexandria database", "space_group": "I4/mmm", "cell": {"a": 9.739, "c": 4.335}, "sites": [["Zr", "8h", 0.3348, 0.3348, 0], ["Zr", "8i", 0.3316, 0, 0], ["Sb", "2a", 0, 0, 0]]}}, "values": {"formation_energy_eV_per_atom": -0.186, "energy_above_hull_meV_per_atom": 71, "cohesive_energy_eV_per_atom": 5.53, "band_gap_eV": 0.0, "states_at_fermi_level_per_eV_per_atom": 0.96, "unenhanced_sommerfeld_coefficient_mJ_per_K2_per_mol_of_atoms": 2.27, "density_g_per_cm3": 6.88, "volume_Å3_per_atom": 22.84, "magnetic_order": "none", "formation_energy_with_spin_orbit_eV_per_atom": -0.185, "band_gap_with_spin_orbit_eV": 0.0, "states_at_fermi_level_with_spin_orbit_per_eV_per_atom": 0.96, "dimensions_of_bonding": 3, "is_polar": false, "nearest_neighbours_Å": {"Zr–Sb": 3.15, "Zr–Zr": 3.15}, "neighbours": {"Zr1": "10 Zr at 3.15 to 3.26 Å and 2 Sb at 3.15 Å [cuboctahedron]", "Zr2": "11 Zr at 3.15 to 3.28 Å and 1 Sb at 3.23 Å [cuboctahedron]", "Sb": "12 Zr (8 at 3.15 and 4 at 3.23 Å) [cuboctahedron]"}, "lowest_mixture_of_other_formulas": [{"formula": "Zr", "share_of_atoms": 0.556}, {"formula": "Zr3Sb", "space_group": "I-4", "share_of_atoms": 0.444, "formation_energy_eV_per_atom": -0.577, "structure_is_from": "the Materials Project"}], "energy_above_that_mixture_meV_per_atom": 71}, "notes_on_the_results": {"notes": ["No lower state came from starting with parallel or opposed spins."]}, "run_times": {"relaxation_and_ground_state": ["The learned potential PET-MAD, first guess at the structure, which DFT may not use (9 atoms): 11 s on 4 vCPUs (AMD EPYC).", "r²SCAN single point, 12 runs: from 9 s (9 atoms, 160 k-points, light settings) to 26 s (18 atoms, 80 k-points, spin-polarised, light settings) on 4 vCPUs (AMD EPYC), summing to 3.6 min.", "r²SCAN single point, 4 runs (9 atoms, 160 k-points, spin-polarised, light settings): 10 to 14 s each on 16 vCPUs (AMD EPYC), summing to 47 s.", "r²SCAN relaxation (9 atoms, 180 k-points, 7 steps): 24 s on 4 vCPUs (AMD EPYC).", "r²SCAN single point with band energies (9 atoms, 320 k-points, bands at 129 k-points): 12 s on 16 vCPUs (AMD EPYC).", "r²SCAN single point with density of states (9 atoms, 81 k-points, 648-point k-mesh for the density of states): 15 s on 4 vCPUs (AMD EPYC).", "r²SCAN+SOC single point with density of states (9 atoms, 81 k-points, 648-point k-mesh for the density of states): 19 s on 16 vCPUs (AMD EPYC).", "Together these used 38 vCPU-minutes."]}}